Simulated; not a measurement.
{"formula": "LaRh4Sn", "space_group": "F-43m", "property": "Mössbauer parameters", "of": {"nucleus": "119Sn"}, "method": {"name": "r²SCAN", "program": "dft", "known_error": "In our tests its isomer shifts missed 27 measured ones by 0.12 mm/s on average, and its splittings were typically a quarter off, and too large for tin(II)."}, "notes": ["The parameters are for atoms at rest. Velocities are for the γ ray of 23.87 keV.", "The isomer shift is against CaSnO₃ or SnO₂, from the density at the nucleus by a straight line that is fitted to the measured shifts of 27 sites. How well it ranks similar crystals hasn't been tested.", "The values leave out spin–orbit coupling."], "structure": {"cell": {"a": 7.54}, "sites": [["La", "4a", 0, 0, 0], ["Rh", "16e", 0.6235, 0.6235, 0.6235], ["Sn", "4c", 0.25, 0.25, 0.25]], "relaxed_in": "r²SCAN", "starting_structure": "a calculated one from the Alexandria database"}, "values": {"sites": {"Sn": {"isomer_shift_mm_per_s": 2.17, "quadrupole_splitting_mm_per_s": 0}}}, "ground_state": {"method": "r²SCAN", "program": "dft", "energy_above_hull_meV_per_atom": 137, "magnetic_order": "none"}, "notes_on_the_results": {"notes": ["By Löwdin's projections, Sn's valence shell holds 1.43 s and 2.43 p electrons. These counts move charge from anions to cations, so they compare only between sites with like neighbours, and to about 0.03 electron. In a few test crystals an s electron was worth about +3.6 mm/s of shift, and a p electron −0.4."]}, "run_times": {"this_property": ["r²SCAN single point with electric field gradients, 2 runs (6 atoms): 22 s (12×12×12 k-mesh) and 38 s (16×16×16 k-mesh) on 4 vCPUs (Intel Xeon).", "r²SCAN single point (6 atoms, 1,024 k-points): 20 s on 4 vCPUs (Intel Xeon).", "Together these used 5.3 vCPU-minutes."]}}